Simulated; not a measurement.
{"formula": "SrCaO2", "space_group": "R-3m", "property": "Seebeck coefficient against doping and temperature", "of": {"carriers": "electrons"}, "method": {"name": "Boltzmann equation at a constant relaxation time, on r²SCAN's bands with spin–orbit coupling", "program": "The DFT code and BoltzTraP2 26.3.1"}, "notes": ["BoltzTraP2 interpolated the bands from 222 k-points that symmetry leaves distinct, and misses further points near the edges by about 2 meV.", "Each mass is that of one parabolic band with as many electrons and the same conductivity or Seebeck coefficient.", "The values without an axis are for grains of all orientations side by side.", "While one sign of carrier conducts, the coefficient depends on how the relaxation time changes with energy, and not on its length. The second set of values has scattering in proportion to the density of states, which in doped crystals missed measurements by more, nearly always falling short, and sometimes had the wrong sign.", "The highest power factor is sought among the dopings of 10¹⁷ to 10²¹ per cm³ that give the coefficient the carriers' own sign, and leave the Fermi level within 0.5 eV of the gap.", "Doping only moves the Fermi level in the static crystal's bands, which is crude at 10²¹ per cm³. Phonon drag and polarons are left out, and whether the crystal can be so doped or so heated isn't calculated.", "The remaining notes are on the crystal's structure and ground state.", "The gap in r²SCAN is typically 20 to 30% too narrow, by our tests."], "caution": "Some of these results are doubtful; see the notes after them.", "structure": {"cell": {"a": 3.517, "c": 17.289}, "sites": [["Sr", "3a", 0, 0, 0], ["Ca", "3b", 0, 0, 0.5], ["O", "6c", 0, 0, 0.2452]], "relaxed_in": "r²SCAN", "starting_structure": "a calculated one from the Alexandria database"}, "values": {"net_doping_per_cm3": [1e+18, 1e+19, 1e+20, 1e+21], "seebeck_coefficient_microvolt_per_K": {"300 K": [-524, -327, -146, -38], "600 K": [-614, -416, -224, -74], "900 K": [-666, -468, -274, -106]}, "seebeck_coefficient_with_scattering_by_density_of_states_microvolt_per_K": {"300 K": [-475, -280, -111, -24], "600 K": [-567, -370, -182, -48], "900 K": [-620, -422, -229, -73]}, "seebeck_coefficient_by_axis_microvolt_per_K": {"a": {"300 K": [-524, -327, -146, -38], "600 K": [-614, -416, -224, -74], "900 K": [-666, -468, -274, -106]}, "c": {"300 K": [-524, -327, -146, -38], "600 K": [-613, -416, -224, -74], "900 K": [-666, -468, -273, -105]}}, "conductivity_over_relaxation_time_1e18_per_ohm_m_s": {"300 K": [0.052, 0.52, 5.1, 49], "600 K": [0.051, 0.51, 5.1, 49], "900 K": [0.05, 0.5, 5.0, 48]}, "conductivity_over_relaxation_time_by_axis_1e18_per_ohm_m_s": {"a": {"300 K": [0.052, 0.52, 5.2, 50], "600 K": [0.051, 0.51, 5.1, 50], "900 K": [0.051, 0.51, 5.1, 49]}, "c": {"300 K": [0.05, 0.5, 5.0, 48], "600 K": [0.05, 0.5, 4.9, 48], "900 K": [0.049, 0.49, 4.9, 47]}}, "fermi_level_above_the_conduction_band_bottom_eV": {"300 K": [-0.09, -0.03, 0.05, 0.28], "600 K": [-0.24, -0.12, 0.02, 0.27], "900 K": [-0.41, -0.23, -0.04, 0.26]}, "conductivity_mass_in_electron_masses": {"300 K": [0.55, 0.55, 0.55, 0.57], "600 K": [0.55, 0.55, 0.56, 0.58], "900 K": [0.56, 0.56, 0.56, 0.58]}, "seebeck_mass_in_electron_masses": {"300 K": [1.3, 1.3, 1.3, 1.3], "600 K": [1.3, 1.3, 1.3, 1.3], "900 K": [1.3, 1.3, 1.3, 1.3]}, "highest_power_factor_over_relaxation_time_1e10_W_per_m_K2_s": {"300 K": 11, "600 K": 31, "900 K": 56}, "doping_at_that_power_factor_per_cm3": {"300 K": 1e+20, "600 K": 4e+20, "900 K": 6e+20}, "seebeck_coefficient_at_that_power_factor_microvolt_per_K": {"300 K": -128, "600 K": -132, "900 K": -134}, "gap_of_these_bands_eV": 3.89}, "ground_state": {"method": "r²SCAN", "program": "dft", "energy_above_hull_meV_per_atom": 28, "magnetic_order": "none"}, "notes_on_the_results": {"notes": ["The bands have a gap of 3.89 eV, against a gap of 3.90 eV without spin–orbit coupling.", "Within 0.3 eV of their bottom, the conduction bands have minima at the zone-boundary point k = (0, 0.5, 1) (3 valleys). Here k is in the reciprocal axes of the conventional cell. Valleys with a barrier of under 15 meV between them count as one.", "The remaining notes are on the crystal's structure and ground state.", "Learned potentials relaxed some other structures of this formula and put them higher, and DFT didn't calculate them, so one may still be lower."], "on_the_method": {"known_error": "In our only tests with gaps over 1 eV in r²SCAN, on three oxides and TiCoSb, whose gaps reach 2.2 eV, it fell short of all 14 measured coefficients, typically by a third."}}, "run_times": {"this_property": ["r²SCAN+SOC single point with band energies, 2 runs (4 atoms, 196 k-points): 12 s (bands at 88 k-points) and 15 s (bands at 33 k-points) on 4 vCPUs (AMD EPYC).", "r²SCAN+SOC single point with band energies (4 atoms, 196 k-points, bands at 141 k-points): 8 s on 16 vCPUs (AMD EPYC).", "BoltzTraP2, band interpolation and Boltzmann transport (4 atoms, 6 bands, 222 irreducible k-points): 7 s on 4 vCPUs (AMD EPYC).", "BoltzTraP2, band interpolation and search for valleys (4 atoms, 6 bands, 222 irreducible k-points): 4 s on 4 vCPUs (AMD EPYC).", "Together these used 4.7 vCPU-minutes."]}}